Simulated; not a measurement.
{"formula": "LuCuO2", "space_group": "R-3m", "property": "Seebeck coefficient against doping and temperature", "of": {"carriers": "holes"}, "method": {"name": "Boltzmann equation at a constant relaxation time, on r²SCAN's bands with spin–orbit coupling", "program": "The DFT code and BoltzTraP2 26.3.1", "known_error": "In our only tests with gaps over 1 eV in r²SCAN, on three oxides and TiCoSb, whose gaps reach 2.2 eV, it fell short of all 14 measured coefficients, typically by a third."}, "notes": ["BoltzTraP2 interpolated the bands from 386 k-points that symmetry leaves distinct, and misses further points near the edges by about 1 meV.", "Each mass is that of one parabolic band with as many holes and the same conductivity or Seebeck coefficient.", "The values without an axis are for grains of all orientations side by side.", "While one sign of carrier conducts, the coefficient depends on how the relaxation time changes with energy, and not on its length. The second set of values has scattering in proportion to the density of states, which in doped crystals missed measurements by more, nearly always falling short, and sometimes had the wrong sign.", "Doping only moves the Fermi level in the static crystal's bands, which is crude at 10²¹ per cm³. Phonon drag and polarons are left out, and whether the crystal can be so doped or so heated isn't calculated.", "The remaining notes are on the crystal's structure and ground state.", "r²SCAN binds monovalent Cu in oxides too weakly against divalent Cu and the metal, by about 0.1 eV for each Cu atom in our test against measurement. So it makes Cu₂O unstable against CuO and Cu, though the real one is stable.", "r²SCAN puts Cu's and Ag's filled d levels too high, so such a compound's gap is typically 0.8 to 1.5 eV too narrow, and can close."], "caution": "Some of these results are doubtful; see the notes after them.", "values": {"net_doping_per_cm3": [1e+18, 1e+19, 1e+20, 1e+21], "seebeck_coefficient_microvolt_per_K": {"300 K": [793, 594, 396, 199], "600 K": [848, 650, 451, 253], "900 K": [876, 678, 480, 281]}, "seebeck_coefficient_with_scattering_by_density_of_states_microvolt_per_K": {"300 K": [784, 586, 388, 196], "600 K": [852, 654, 455, 258], "900 K": [876, 678, 480, 280]}, "seebeck_coefficient_by_axis_microvolt_per_K": {"a": {"300 K": [798, 600, 401, 204], "600 K": [851, 652, 454, 255], "900 K": [874, 675, 477, 277]}, "c": {"300 K": [759, 561, 363, 164], "600 K": [827, 629, 431, 236], "900 K": [900, 702, 504, 311]}}, "conductivity_over_relaxation_time_1e18_per_ohm_m_s": {"300 K": [0.011, 0.11, 1.1, 11], "600 K": [0.01, 0.1, 1.0, 9.8], "900 K": [0.0091, 0.091, 0.9, 8.9]}, "conductivity_over_relaxation_time_by_axis_1e18_per_ohm_m_s": {"a": {"300 K": [0.014, 0.14, 1.4, 14], "600 K": [0.013, 0.13, 1.3, 13], "900 K": [0.012, 0.12, 1.2, 12]}, "c": {"300 K": [0.0047, 0.047, 0.46, 4.1], "600 K": [0.0032, 0.032, 0.32, 3.0], "900 K": [0.0029, 0.029, 0.29, 2.8]}}, "fermi_level_below_the_valence_band_top_eV": {"300 K": [-0.18, -0.13, -0.06, 0.0], "600 K": [-0.41, -0.29, -0.17, -0.04], "900 K": [-0.65, -0.47, -0.29, -0.11]}, "conductivity_mass_in_electron_masses": {"300 K": [2.5, 2.5, 2.5, 2.6], "600 K": [2.8, 2.8, 2.8, 2.9], "900 K": [3.1, 3.1, 3.1, 3.2]}, "seebeck_mass_in_electron_masses": {"300 K": [10, 10, 10, 9.5], "600 K": [7.8, 7.8, 7.8, 7.5], "900 K": [6.5, 6.5, 6.5, 6.3]}, "highest_power_factor_over_relaxation_time_1e10_W_per_m_K2_s": {"300 K": 43, "600 K": 62, "900 K": 70}, "doping_at_that_power_factor_per_cm3": {"300 K": 1e+21, "600 K": 1e+21, "900 K": 1e+21}, "seebeck_coefficient_at_that_power_factor_microvolt_per_K": {"300 K": 199, "600 K": 253, "900 K": 281}, "gap_of_these_bands_eV": 2.72}, "structure": {"cell": {"a": 3.427, "c": 17.074}, "sites": [["Lu", "3a", 0, 0, 0], ["Cu", "3b", 0, 0, 0.5], ["O", "6c", 0, 0, 0.3937]], "relaxed_in": "r²SCAN", "starting_structure": "a calculated one, made by putting other elements into a structure from the Materials Project or the Crystallography Open Database and relaxing it with the learned potential PET-OMat"}, "ground_state": {"method": "r²SCAN", "program": "dft", "energy_above_hull_meV_per_atom": 31, "magnetic_order": "none"}, "notes_on_the_results": {"notes": ["The bands have a gap of 2.72 eV, against a gap of 2.75 eV without spin–orbit coupling.", "Within 0.3 eV of their top, the valence bands have maxima at the zone-boundary point k = (0.5, 0, 0.5) (3 valleys), at the zone-boundary point k = (0, 0, 1.5) (one valley, 0.11 eV lower) and at the zone-boundary point k = (0, 0, 1.5) (one valley, 0.20 eV lower). Here k is in the reciprocal axes of the conventional cell. Valleys with a barrier of under 15 meV between them count as one.", "The highest power factor is sought among the dopings of 10¹⁷ to 10²¹ per cm³ that give the coefficient the carriers' own sign, and leave the Fermi level within 0.5 eV of the gap. At 300, 600 and 900 K it is still rising at one of those limits."]}, "run_times": {"this_property": ["r²SCAN+SOC single point with band energies, 2 runs (4 atoms, 196 k-points): 14 s (bands at 98 k-points) and 14 s (bands at 83 k-points) on 4 vCPUs (AMD EPYC).", "r²SCAN+SOC single point with band energies (4 atoms, 196 k-points, bands at 241 k-points): 10 s on 16 vCPUs (AMD EPYC).", "BoltzTraP2, band interpolation and Boltzmann transport (4 atoms, 5 bands, 386 irreducible k-points): 13 s on 4 vCPUs (AMD EPYC).", "BoltzTraP2, band interpolation and search for valleys (4 atoms, 5 bands, 386 irreducible k-points): 8 s on 4 vCPUs (AMD EPYC).", "Together these used 5.9 vCPU-minutes."]}}